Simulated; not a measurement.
{"formula": "Zn2Sn3O8", "space_group": "C2/m", "property": "large polarons", "method": {"name": "r²SCAN, by Fröhlich's model and Feynman's solution of it, from the band masses, the Born charges and the vibrations at Γ", "program": "dft", "known_error": "In our tests on six simple semiconductors and halides, the electrons' coupling lay within 20% of the value that follows from measurements in five (listed by Devreese, arXiv:cond-mat/0004497) and was half of it in CuCl (whose measured phonon we took from memory), and holes, edges of d or f bands and compounds of Pb, Bi or Po weren't tested."}, "notes": ["Spin–orbit coupling is left out. Where an edge is made of the levels of Sn, other than s levels, it can change that carrier's mass severalfold, and the other values change with the mass.", "Masses are in electron masses, at the polar phonons' energy from each band edge, and α is the Fröhlich coupling. The model leaves out short-range forces, which can trap a carrier whatever its α.", "Here k is in the reciprocal vectors of the cell that is given.", "The remaining notes are on the crystal's structure and ground state.", "The gap of an oxide of Zn, Cd, In or tetravalent Sn in r²SCAN is often half the real one."], "values": {"electron_frohlich_coupling": 1.11, "electron_polaron_binding_meV": 73, "electron_polaron_mass_m_e": 0.31, "hole_frohlich_coupling": 4.24, "hole_polaron_binding_meV": 298, "hole_polaron_mass_m_e": null, "mean_longitudinal_polar_phonon_meV": 65}, "structure": {"cell": {"a": 10.149, "b": 6.315, "c": 5.4, "beta": 111.95}, "sites": [["Zn", "4i", 0.3298, 0, 0.8698], ["Sn", "2a", 0, 0, 0], ["Sn", "4h", 0, 0.262, 0.5], ["O", "4i", 0.115, 0, 0.7416], ["O", "4i", 0.3823, 0, 0.2626], ["O", "8j", 0.1106, 0.2366, 0.2538]], "relaxed_in": "r²SCAN", "starting_structure": "a calculated one from the Alexandria database"}, "ground_state": {"method": "r²SCAN", "program": "dft", "energy_above_hull_meV_per_atom": 84, "magnetic_order": "none"}, "notes_on_the_results": {"notes": ["ε∞ is 3.97 and ε₀ is 9.76, and 1/ε∞ − 1/ε₀, as a mean over directions, is 0.150. The longitudinal polar modes that screen most lie between 25 and 83 meV. One mean stands for them only roughly.", "Electrons, at Γ: the conductivity mass is 0.25, and α uses ⟨√m⟩² = 0.25. Summed over the polar modes, α is 1.11, and with a mean phonon of 65 meV the length √(ħ/2mω) is 15.5 Å. The polaron is bound by 72.6 meV, and its mass is 0.31.", "Holes, at the zone-boundary point k = (0, 0, 0.5): the conductivity mass is 3.0, and α uses ⟨√m⟩² = 3.8. Summed over the polar modes, α is 4.24, and with a mean phonon of 66 meV the length √(ħ/2mω) is 3.9 Å. The polaron is bound by 298 meV, and its mass is 15. With the band's anisotropy, the coupling adds to the polaron's mass, to first order, as α = 6.39 would in a round band. By direction and band, the masses run from about 1.1 to 42 or more, so one mass stands for them only roughly. The polaron's mass counts as no value, since at so strong a coupling it rises steeply with any error in α, and the carrier may trap itself. Many carriers would lie further from the edge than the band was followed, so the conductivity mass and the polaron's mass are rough. At 0.73 Å⁻¹ from this edge the band is still within 0.03 eV of it, so these carriers' values are rough.", "Each band within 0.12 eV of an edge is calculated out to 0.4 Å⁻¹ from it, and interpolated smoothly between the calculated directions. The conductivity mass is from the carriers' mean squared speed in those bands, by Boltzmann's weights. Their kT is set to two fifths of the phonons' energy, so that a parabolic band's current would be carried at that energy.", "For the coupling and the range of masses, a band is taken as a parabola in each direction, which understates α and the polaron's mass where it flattens further out. Where it doesn't reach the phonons' energy, the parabola is fitted where it comes nearest to that, and is rough. In the coupling, a split-off band counts by its Boltzmann factor at 300 K, or is left out if it's over 0.04 eV away and flat in some direction. A polaron's mass is the conductivity mass times the factor that Feynman's whole solution gives for the ellipsoid that best fits its band."]}, "run_times": {"this_property": ["r²SCAN DFPT Γ-point phonons, permittivity and Born charges with their ground state (13 atoms, 105 k-points, further k-points of its own for the field's response): 65 s on 16 vCPUs (AMD EPYC).", "r²SCAN single point with band energies, 2 runs (13 atoms, 60 k-points, bands at 105 k-points): 7 to 9 s each on 16 vCPUs (AMD EPYC).", "r²SCAN single point with band energies, 2 runs (13 atoms, 60 k-points, bands at 17 k-points): 8 to 9 s each on 4 vCPUs (AMD EPYC).", "r²SCAN single point with band energies, 5 runs (13 atoms, 60 k-points): from 13 s (bands at 17 k-points) to 33 s (bands at 169 k-points) on 4 vCPUs (Intel Xeon), summing to 95 s.", "Together these used 29 vCPU-minutes."]}}